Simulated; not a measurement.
{"formula": "RbNa2SbS4", "space_group": "I-42m", "property": "effective masses", "method": {"name": "r²SCAN+rVV10 without spin–orbit coupling or phonons, as the bare bands' conductivity masses, averaged over each edge's carriers at 300 K", "program": "The DFT code and BoltzTraP2 26.3.1", "known_error": "In our tests against HSE06 with spin–orbit coupling, r²SCAN's mean masses were 8% off for the electrons of 12 semiconductors and 13% off for the holes of nine, which were mostly too light."}, "notes": ["A carrier's mass is the harmonic mean over directions.", "The distance to the next band is the least at one k-point, among the states within 0.1 eV of the edge.", "Coordinates of k are in the reciprocal axes of the conventional cell.", "The remaining notes are on the crystal's structure and ground state.", "The gap in r²SCAN+rVV10 is typically 20 to 30% too narrow, by our tests."], "structure": {"cell": {"a": 7.254, "c": 8.441}, "sites": [["Rb", "2a", 0, 0, 0], ["Na", "4d", 0, 0.5, 0.25], ["Sb", "2b", 0, 0, 0.5], ["S", "8i", 0.1896, 0.1896, 0.3456]], "relaxed_in": "r²SCAN+rVV10", "starting_structure": "a calculated one, made by putting other elements into a structure from the Materials Project or the Crystallography Open Database and relaxing it with the learned potential PET-OMat"}, "values": {"electron_mass_mₑ": 1.1, "electron_masses_by_direction_mₑ": {"in the ab plane": 1.2, "along c": 0.91}, "electron_density_of_states_mass_mₑ": 1.0, "effective_density_of_conduction_states_at_300_K_per_cm3": 2.6e+19, "conduction_bottom_at": "zone-boundary point k = (0, 0, 1)", "distance_to_the_next_conduction_band_eV": 1.85, "hole_mass_mₑ": 2.5, "hole_masses_by_direction_mₑ": {"in the ab plane": 2.7, "along c": 2.2}, "hole_density_of_states_mass_mₑ": 5.0, "effective_density_of_valence_states_at_300_K_per_cm3": 2.8e+20, "valence_top_at": "zone-boundary point k = (0, 0, 1)", "distance_to_the_next_valence_band_eV": 0.0}, "ground_state": {"method": "r²SCAN+rVV10", "program": "dft", "energy_above_hull_meV_per_atom": 0, "magnetic_order": "none"}, "notes_on_the_results": {"notes": ["Three bands meet at the valence top, to within 5 meV."]}, "run_times": {"this_property": ["r²SCAN+rVV10 single point with band energies, 2 runs (8 atoms, 75 k-points): 7 s (bands at 1 k-point) and 11 s (bands at 36 k-points) on 4 vCPUs (Intel Xeon).", "r²SCAN+rVV10 single point with band energies, 4 runs (8 atoms, 75 k-points): from 5 s (bands at 108 k-points) to 41 s (bands at 320 k-points) on 16 vCPUs, summing to 68 s.", "BoltzTraP2, band interpolation and Boltzmann transport (8 atoms, 5 bands, 277 irreducible k-points): 5 s on 4 vCPUs (Intel Xeon).", "Together these used 20 vCPU-minutes."]}}